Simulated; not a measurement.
{"formula": "RuRh3Ga4", "space_group": "P4/mmm", "property": "electric field gradients and quadrupole couplings", "method": {"name": "r²SCAN", "program": "dft", "known_error": "In our tests on 74 crystals, 83 quadrupole couplings of various elements lay typically 10% from the measured ones, and within 25% four times in five, though small ones can be far off."}, "notes": ["The gradients are for atoms at rest. Vzz is the tensor's principal value of largest size. A coupling is the size of eQVzz/h, for the isotope's tabulated quadrupole moment Q (Stone, IAEA, INDC(NDS)-0833, 2021). A site's number counts its element's sites in the structure's order."], "caution": "Some of these results are doubtful; see the notes after them.", "structure": {"cell": {"a": 4.239, "c": 5.999}, "sites": [["Ru", "1a", 0, 0, 0], ["Rh", "1b", 0, 0, 0.5], ["Rh", "1c", 0.5, 0.5, 0], ["Rh", "1d", 0.5, 0.5, 0.5], ["Ga", "4i", 0, 0.5, 0.247]], "relaxed_in": "r²SCAN", "starting_structure": "a calculated one from the Alexandria database"}, "values": {"sites": {"Ru": {"Vzz_1e21_V_per_m2": null}, "Rh1": {"Vzz_1e21_V_per_m2": -1.46, "asymmetry": 0.0}, "Rh2": {"Vzz_1e21_V_per_m2": 1.91, "asymmetry": 0.0}, "Rh3": {"Vzz_1e21_V_per_m2": 0.41, "asymmetry": 0.0}, "Ga": {"Vzz_1e21_V_per_m2": -1.11, "asymmetry": 0.88, "Vzz_axis": "at right angles to c", "isotope": "69Ga", "quadrupole_coupling_size_MHz": 4.58, "highest_NQR_line_MHz": 2.57}}}, "ground_state": {"method": "r²SCAN", "program": "dft", "energy_above_hull_meV_per_atom": 0, "magnetic_order": "none"}, "notes_on_the_results": {"notes": ["In 10²¹ V/m², Vzz comes out as −0.06 (asymmetry 0.00) at Ru. That isn't given as a value, since it changes much with the k-points.", "By Löwdin's projections, Ga's p orbital along the axis of Vzz holds 0.72 electrons, and the two across it 0.71 each on average. These counts move charge from anions to cations, so they compare only between sites with like neighbours, and to about 0.03 electron. In our tests an imbalance of under 0.2 electron followed the gradient poorly.", "At Rh1, Rh2 and Rh3, a coarser mesh of k-points may change the gradient by up to a quarter, or by 0.04 × 10²¹ V/m² where it is small.", "Where the asymmetry is near 1, Vzz's sign and axis say little."]}, "run_times": {"this_property": ["r²SCAN single point with electric field gradients (8 atoms, 3,528 k-points): 12 s on 16 vCPUs (AMD EPYC).", "r²SCAN single point with electric field gradients (8 atoms, 1,694 k-points): 23 s on 4 vCPUs (AMD EPYC).", "r²SCAN single point (8 atoms, 810 k-points): 26 s on 4 vCPUs (AMD EPYC).", "Together these used 6.5 vCPU-minutes."]}}